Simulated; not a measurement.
{"formula": "SrPdGaSi2", "space_group": "I-4m2", "property": "electric field gradients and quadrupole couplings", "method": {"name": "r²SCAN", "program": "our DFT code", "known_error": "In our tests on 74 crystals, 83 quadrupole couplings of various elements lay typically 10% from the measured ones, and within 25% four times in five, though small ones can be far off."}, "notes": ["The gradients are for atoms at rest. Vzz is the tensor's principal value of largest size. A coupling is the size of eQVzz/h, for the isotope's tabulated quadrupole moment Q (Stone, IAEA, INDC(NDS)-0833, 2021).", "The gradient at Pd is what is left of large parts that cancel. In our repeats of gradients over 0.3 × 10²¹ V/m² that passed our other checks, our DFT code's and VASP's sizes differed by over a quarter at 3 of 36 sites of Pd and 12 of 55 of Pt."], "caution": "Some of these results are doubtful; see the notes after them.", "structure": {"cell": {"a": 4.251, "c": 10.342}, "sites": [["Sr", "2a", 0, 0, 0], ["Pd", "2c", 0, 0.5, 0.25], ["Ga", "2d", 0, 0.5, 0.75], ["Si", "4e", 0, 0, 0.3829]], "relaxed_in": "r²SCAN", "starting_structure": "a calculated one from the Alexandria database"}, "values": {"sites": {"Sr": {"Vzz_1e21_V_per_m2": 0.77, "asymmetry": 0.0, "isotope": "87Sr", "quadrupole_coupling_size_MHz": 5.69, "highest_NQR_line_MHz": 0.948}, "Pd": {"Vzz_1e21_V_per_m2": -4.84, "asymmetry": 0.0, "isotope": "105Pd", "quadrupole_coupling_size_MHz": 77.2, "highest_NQR_line_MHz": 23.2}, "Ga": {"Vzz_1e21_V_per_m2": -4.98, "asymmetry": 0.0, "Vzz_axis": "along c", "isotope": "69Ga", "quadrupole_coupling_size_MHz": 20.6, "highest_NQR_line_MHz": 10.3}, "Si": {"Vzz_1e21_V_per_m2": -2.11, "asymmetry": 0.17}}}, "ground_state": {"method": "r²SCAN", "program": "our DFT code", "energy_above_hull_meV_per_atom": 7, "magnetic_order": "none"}, "notes_on_the_results": {"notes": ["By Löwdin's projections, Ga's p orbital along the axis of Vzz holds 0.79 electrons, and the two across it 0.70 each on average. These counts move charge from anions to cations, so they compare only between sites with like neighbours, and to about 0.03 electron. In our tests an imbalance of under 0.2 electron followed the gradient poorly.", "At Sr, Pd and Si, a coarser mesh of k-points may change the gradient by up to a quarter, or by 0.04 × 10²¹ V/m² where it is small."]}, "run_times": {"this_property": ["Our DFT code, r²SCAN single point with electric field gradients, 2 runs (5 atoms): 19 s (1,944 k-points) and 36 s (4,608 k-points) on 4 vCPUs (AMD EPYC).", "Our DFT code, r²SCAN single point (5 atoms, 972 k-points): 13 s on 4 vCPUs (AMD EPYC).", "Together these used 4.5 vCPU-minutes."]}}